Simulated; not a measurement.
{"formula": "LaVO4", "space_group": "P2_1/c", "property": "point defect", "of": {"defect": "Si on V's site"}, "method": {"name": "r²SCAN supercell at one k-point, searched from several starting structures in PBEsol, relaxed in VASP, given its energies by single points in our DFT code, corrected for its size, and set against HSE06's band edges", "program": "VASP 6.6.1 for the supercells' structures, with our DFT code for their energies, our DFT code for the band edges and the permittivity, and pydefect 0.10.1 for the correction", "known_error": "Twenty-four acceptors' levels were 0.26 eV from measured ones on average, and mostly too deep, and localised holes were up to 0.8 eV too deep; formation energies were 0.5 eV off for Schottky and Frenkel pairs, nearly all in halides, and a like calculation of neutral oxygen vacancies was 0.8 eV off. All those tests but the oxygen vacancies' had VASP's energies for the supercells, and not our DFT code's. The cells weren't relaxed again in our DFT code, which would usually change the energies only slightly. A capture's relaxation and emission peak are more sensitive to that."}, "notes": ["Charges from +1 to −1 were calculated, in a supercell of 72 atoms whose images lie 9.9 Å apart. There, at one mean-value k-point, away from Γ, VASP relaxed eight defect structures with PBEsol, and then, with r²SCAN, the best at each charge that the defect held. A relaxation stops, often at its first step in the second functional, once it is predicted to gain under 4 meV more in the first or 8 meV in the second, and that gain is counted. One that runs out of steps may have up to 50 meV left. The size correction (after Kumagai and Oba) uses a static permittivity of 13.4 to 18.7 by axis.", "Only the nearest neighbours are listed, so longer bonds may be left out. In such a compound of V, HSE06's gap may be too wide as well as too narrow, and the levels' depths err with it. The edges' error also passes into the formation energies of charged states, and of those with a shallow or localised carrier.", "The remaining notes are on the crystal's structure and ground state.", "A real form can lie above another if it is made at high pressure or temperature. DFT can also misrank two forms, as r²SCAN puts rutile above anatase, and hcp Co above bcc.", "In our tests on thirteen oxides of pentavalent V, the gap in r²SCAN was from 13% narrower than the measured one to 30% wider, and more often wider."], "caution": "Some of these results are doubtful; see the notes after them.", "values": {"host_band_gap_eV": 5.15, "stable_charges": [0, -1], "further_charges_may_be_stable": true, "transition_levels": [{"charges": "0/-1", "above_valence_band_eV": 1.47, "below_conduction_band_eV": 3.68, "kind": "hole localised at the defect"}], "formation_energy_with_fermi_level_at_valence_band_top_eV": {"0": 1.49, "-1": 2.96}, "formation_energy_with_fermi_level_in_mid_gap_eV": 0.39, "growth_for_these_energies": {"favours_the_defect": "most", "chemical_potentials_from_elements_at_0_K_eV": {"Si": -6.86, "V": -6.78}, "in_equilibrium_with": ["O₂ gas at 1000 K and 1 bar", "solid La₂Si₂O₇ from the Materials Project"]}, "unpaired_electrons": {"0": 1, "-1": 0}, "capture_of_a_carrier": {"charge_before": 0, "captures": "electron", "zero_phonon_line_eV": 3.68, "relaxation_energy_eV": 1.13, "mean_phonon_energy_meV": 60, "huang_rhys_factor": 18.9, "classical_barrier_to_nonradiative_capture_eV": 1.45, "emission_peak_if_radiative_eV": 2.56, "emission_width_at_300_K_eV": 0.67}}, "structure": {"cell": {"a": 6.724, "b": 7.29, "c": 8.4, "beta": 125.73}, "sites": [["La", "4e", 0.1756, 0.1564, 0.2781], ["V", "4e", 0.3138, 0.6649, 0.1988], ["O", "4e", 0.1116, 0.6562, 0.6141], ["O", "4e", 0.1814, 0.0016, 0.7541], ["O", "4e", 0.3424, 0.6054, 0.0181], ["O", "4e", 0.391, 0.2202, 0.1183]], "relaxed_in": "r²SCAN", "starting_structure": "a measured one from the Crystallography Open Database"}, "ground_state": {"method": "r²SCAN", "program": "our DFT code", "energy_above_hull_meV_per_atom": 10, "magnetic_order": "none"}, "notes_on_the_results": {"notes": ["Aligned by the mean electrostatic potential, HSE06's valence-band top lies 0.67 eV below r²SCAN's, and its conduction-band bottom 0.58 eV above r²SCAN's, whose gap is 3.90 eV with the supercell's settings. Unless it is said below, a deep level stays put while those edges move, so its depth changes by that edge's shift.", "The formation energies and levels are from single points in our DFT code with r²SCAN, at the same k-point, on the structures that VASP relaxed: the perfect cell's and the defect's at charges of +1, 0 and −1, and also as the trapped hole distorts it. The elements' energies are our DFT code's too, as the chemical potentials are. The structures, the spins, the orbitals that decide which states count and the relaxation that follows a capture are VASP's. So are r²SCAN's own gap and band edges above, and the energy by which the perfect crystal traps a carrier, which therefore compares only roughly with the energies here.", "At the level (0/−1) the hole is localised on a single O (one with 2 La and 1 Si neighbours). Its energy is taken from the orbital that it empties, in the distorted cell with that orbital filled, since r²SCAN would spread it out, and moves with the valence-band top from r²SCAN to HSE06. It isn't known whether the defect can turn positive, since no starting structure put a second hole into the first one's distortion.", "At a charge of −1, it has 4 O at 1.64 Å, where V had 4 O at 1.69 to 1.72 Å. At a charge of 0 the defect has the localised hole. 74% of its orbital is on one O, with 13% in all on two more O nearby. The first O's bond to Si, of 1.63 Å, lengthens by 0.05 Å, and its 2 bonds to La, of 2.44 to 2.46 Å, lengthen by between 0.17 and 0.27 Å.", "At a charge of 0 the defect can capture an electron from the conduction-band bottom, which frees 3.68 eV. The atoms then move, by 3.6 amu^½ Å in mass-weighted distance, and give 1.13 eV to phonons, so the emission peaks at 2.56 eV. Of that relaxation, 0.36 eV is the correction for the cell's size, mostly for the ions' polarisation beyond it. The motion and its forces are only those within the cell. By the forces that set off that motion, the phonons' mean energy is 60 meV, and so the Huang–Rhys factor is 19. That makes the band 0.61 eV wide at half its height in the cold, and 0.67 eV at 300 K. The two states' parabolas cross 1.5 eV up, which is the classical barrier to capture without light. Any error in HSE06's gap passes into these energies. Stiff modes rule the phonons' mean energy, so the Huang–Rhys factor is a lower bound. The electron is taken from its band's edge, though by this method it first traps itself in this crystal, by 0.87 eV, which would lower the zero-phonon line by as much. In our tests in GaN, this method's emission peaks were 0.15 to 0.9 eV too low.", "These further numbers aren't settled. A state at a charge of +1 isn't counted, since this method can't put a further, loosely held hole on the same footing as the trapped first one. If it is counted, then by r²SCAN's own states, at +1, 0 and −1, without the trapped one, (+1/0) lies 0.35 eV above the valence-band top.", "By this method a hole also traps itself in the perfect crystal, by 0.49 eV, so no more than the rest of its depth binds it to the defect.", "O₂ is taken as no richer than at 1000 K and 1 bar, and all else is at 0 K. With the Fermi level less than 2.19 eV below the conduction-band bottom its energy is below zero, so it would form until it had pushed the Fermi level back.", "The remaining notes are on the crystal's structure and ground state.", "The crystal lies 10 meV per atom above another structure of this formula, one from the Materials Project in space group I4_1/amd."]}, "run_times": {"this_property": ["Our DFT code, r²SCAN single point, 6 runs: from 26 s (24 atoms, 36 k-points) to 75 s (72 atoms, 1 k-point, charged cell) on 4 vCPUs (Intel Xeon), summing to 5.0 min.", "Our DFT code, HSE06 single point with band energies (24 atoms, 20 k-points, bands at 3 k-points): 2.5 min on 16 vCPUs (AMD EPYC).", "Our DFT code, r²SCAN single point with band energies (24 atoms, 60 k-points, bands at 4 k-points): 11 s on 16 vCPUs (AMD EPYC).", "Our DFT code, r²SCAN single point with band energies (24 atoms, 60 k-points, bands at 13 k-points): 35 s on 4 vCPUs (Intel Xeon).", "Our DFT code, r²SCAN DFPT Γ-point phonons, permittivity and Born charges with their ground state (24 atoms, 36 k-points, further k-points of its own for the field's response): 1.7 min on 16 vCPUs (AMD EPYC).", "pydefect, finite-size charge corrections, 17 runs: 2 to 4 s each on 4 vCPUs, summing to 43 s.", "Its runs, timed or not, include those on the perfect crystal, and any on an element, but not those behind its hull of competing phases."]}}